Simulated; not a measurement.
{"series": "A molecule breaks one of a surface atom's bonds (the etchant: HF; the proton's relay: NH₃; the atom's end groups: (NH₂); the atom's bonds to the solid: 3; the kind of bond: one to the solid)", "what_changes": "the surface and its site, and where an atom has unlike bonds the one that breaks", "about": "These values are gathered from the members' own records, and the series may have further members that aren't given here. A pair of members is compared in the methods that have both. The methods disagree on it if two put it in opposite orders, each by more than any stated margin, and it's otherwise too close to tell if one is within that margin. Signs are counted likewise. A percentage is null where the mean size is within the margin. Agreement between methods doesn't show that they're right.", "quantities": [{"quantity": "the barrier from the lowest earlier minimum on the surface to the saddle, in eV", "methods_and_checks": ["Plane-wave PAW DFT on slabs in the DFT code, with no zero-point terms. A learned potential proposed the structures, r²SCAN+rVV10 converged them, and any other method is a single point on those. Where 17 saddles from the same search were set against experiments, mostly for small molecules on silicon and metals, r²SCAN+rVV10's energy from the gas was off by 0.38 eV on average (70% of their mean size), and too low in 16. Against seven measured activation energies of eliminations from silanes, halodisilanes and germanes in the gas, r²SCAN+rVV10 with zero-point terms was off by 0.18 eV on average (8%), and missed our mark on the changes between like reactions (0.28 eV off, or about 100% of their mean size). On those molecules ωB97M-V (7%) and CCSD(T) (5%) met our marks. The highest step of one atom's removal didn't predict the measured activation energies of eight whole etches of Si and SiO₂, and missed our mark. Three of those, all by halogens or their atoms, had a stage for which no path to a stable product was found, and the other five were off by 0.8 eV on average (about 80%). RPBE has no dispersion term, so can put a state that dispersion binds, as it does a large adsorbed molecule, far too high. The methods' agreement is therefore also counted without it. A value “on a cluster” is a hybrid's on the slab, corrected to the named method on a cluster that is cut from it, and so isn't independent of that hybrid's."], "members": [{"member": "β-Si₃N₄(0001) with 6.0 NH₂ and 6.0 NH per nm²; site 1; (*N)₂(*NH)Si(NH₂); bond to *N (a back bond)", "note": "Its own record lists a doubt.", "r²SCAN+rVV10": 1.69, "CCSD(T) on a cluster": 1.78, "HSE06-D3(BJ)": 1.85, "rev-vdW-DF2": 1.67, "RPBE": 2.03, "ωB97M-V": 1.68}, {"member": "β-Si₃N₄(0001) with 6.0 NH₂ and 6.0 NH per nm²; site 1; (*N)₂(*NH)Si(NH₂); bond to *NH (a back bond)", "note": "Its own record lists a doubt. The bond may stay as a dative one, so this is an addition across it.", "r²SCAN+rVV10": 1.47, "CCSD(T) on a cluster": 1.68, "HSE06-D3(BJ)": 1.61, "rev-vdW-DF2": 1.49, "RPBE": 1.81, "ωB97M-V": 1.61}], "agreement": {"margin": 0.03, "all methods but CCSD(T) on a cluster and RPBE": {"on_each_member's_sign": {"agree": 2, "disagree": 0}, "on_each_pair's_order": {"agree": 1, "disagree": 0}}, "all methods": {"on_each_member's_sign": {"agree": 2, "disagree": 0}, "on_each_pair's_order": {"agree": 1, "disagree": 0}}, "HSE06-D3(BJ) against r²SCAN+rVV10": {"on_each_member's_sign": {"agree": 2, "disagree": 0}, "on_each_pair's_order": {"agree": 1, "disagree": 0}, "mean_difference": 0.15, "mean_absolute_difference_as_percent_of_the_mean_size": 9.5, "mean_absolute_difference_in_changes_between_members_as_percent_of_their_mean_size": 9.1}, "rev-vdW-DF2 against r²SCAN+rVV10": {"on_each_member's_sign": {"agree": 2, "disagree": 0}, "on_each_pair's_order": {"agree": 1, "disagree": 0}, "mean_difference": 0.0, "mean_absolute_difference_as_percent_of_the_mean_size": 1.3, "mean_absolute_difference_in_changes_between_members_as_percent_of_their_mean_size": 18.2}, "ωB97M-V against r²SCAN+rVV10": {"on_each_member's_sign": {"agree": 2, "disagree": 0}, "on_each_pair's_order": {"agree": 1, "disagree": 0}, "mean_difference": 0.065, "mean_absolute_difference_as_percent_of_the_mean_size": 4.7, "mean_absolute_difference_in_changes_between_members_as_percent_of_their_mean_size": 68.2}, "CCSD(T) on a cluster against r²SCAN+rVV10": {"on_each_member's_sign": {"agree": 2, "disagree": 0}, "on_each_pair's_order": {"agree": 1, "disagree": 0}, "mean_difference": 0.15, "mean_absolute_difference_as_percent_of_the_mean_size": 9.5, "mean_absolute_difference_in_changes_between_members_as_percent_of_their_mean_size": 54.5}, "RPBE against r²SCAN+rVV10": {"on_each_member's_sign": {"agree": 2, "disagree": 0}, "on_each_pair's_order": {"agree": 1, "disagree": 0}, "mean_difference": 0.34, "mean_absolute_difference_as_percent_of_the_mean_size": 21.5, "mean_absolute_difference_in_changes_between_members_as_percent_of_their_mean_size": 0.0}}}, {"quantity": "the largest rise on the whole way from the reactants to the products, any desorption included, in eV", "methods_and_checks": ["Plane-wave PAW DFT on slabs in the DFT code, with no zero-point terms. A learned potential proposed the structures, r²SCAN+rVV10 converged them, and any other method is a single point on those. Where 17 saddles from the same search were set against experiments, mostly for small molecules on silicon and metals, r²SCAN+rVV10's energy from the gas was off by 0.38 eV on average (70% of their mean size), and too low in 16. Against seven measured activation energies of eliminations from silanes, halodisilanes and germanes in the gas, r²SCAN+rVV10 with zero-point terms was off by 0.18 eV on average (8%), and missed our mark on the changes between like reactions (0.28 eV off, or about 100% of their mean size). On those molecules ωB97M-V (7%) and CCSD(T) (5%) met our marks. The highest step of one atom's removal didn't predict the measured activation energies of eight whole etches of Si and SiO₂, and missed our mark. Three of those, all by halogens or their atoms, had a stage for which no path to a stable product was found, and the other five were off by 0.8 eV on average (about 80%). RPBE has no dispersion term, so can put a state that dispersion binds, as it does a large adsorbed molecule, far too high. The methods' agreement is therefore also counted without it. A value “on a cluster” is a hybrid's on the slab, corrected to the named method on a cluster that is cut from it, and so isn't independent of that hybrid's."], "members": [{"member": "β-Si₃N₄(0001) with 6.0 NH₂ and 6.0 NH per nm²; site 1; (*N)₂(*NH)Si(NH₂); bond to *N (a back bond)", "note": "Its own record lists a doubt. It includes the relay's own desorption. In r²SCAN+rVV10 its surface after the step lies 0.96 eV above the lowest product found, so a better way to the gas may need up to that much less.", "r²SCAN+rVV10": 1.78, "CCSD(T) on a cluster": 1.78, "HSE06-D3(BJ)": 1.88, "rev-vdW-DF2": 1.91, "RPBE": 2.05, "ωB97M-V": 1.71}, {"member": "β-Si₃N₄(0001) with 6.0 NH₂ and 6.0 NH per nm²; site 1; (*N)₂(*NH)Si(NH₂); bond to *NH (a back bond)", "note": "Its own record lists a doubt. The bond may stay as a dative one, so this is an addition across it.", "r²SCAN+rVV10": 1.47, "CCSD(T) on a cluster": 1.68, "HSE06-D3(BJ)": 1.61, "rev-vdW-DF2": 1.49, "RPBE": 1.81, "ωB97M-V": 1.61}], "agreement": {"margin": 0.03, "all methods but CCSD(T) on a cluster and RPBE": {"on_each_member's_sign": {"agree": 2, "disagree": 0}, "on_each_pair's_order": {"agree": 1, "disagree": 0}}, "all methods": {"on_each_member's_sign": {"agree": 2, "disagree": 0}, "on_each_pair's_order": {"agree": 1, "disagree": 0}}, "HSE06-D3(BJ) against r²SCAN+rVV10": {"on_each_member's_sign": {"agree": 2, "disagree": 0}, "on_each_pair's_order": {"agree": 1, "disagree": 0}, "mean_difference": 0.12, "mean_absolute_difference_as_percent_of_the_mean_size": 7.4, "mean_absolute_difference_in_changes_between_members_as_percent_of_their_mean_size": 12.9}, "rev-vdW-DF2 against r²SCAN+rVV10": {"on_each_member's_sign": {"agree": 2, "disagree": 0}, "on_each_pair's_order": {"agree": 1, "disagree": 0}, "mean_difference": 0.075, "mean_absolute_difference_as_percent_of_the_mean_size": 4.6, "mean_absolute_difference_in_changes_between_members_as_percent_of_their_mean_size": 35.5}, "ωB97M-V against r²SCAN+rVV10": {"on_each_member's_sign": {"agree": 2, "disagree": 0}, "on_each_pair's_order": {"agree": 1, "disagree": 0}, "mean_difference": 0.035, "mean_absolute_difference_as_percent_of_the_mean_size": 6.5, "mean_absolute_difference_in_changes_between_members_as_percent_of_their_mean_size": 67.7}, "CCSD(T) on a cluster against r²SCAN+rVV10": {"on_each_member's_sign": {"agree": 2, "disagree": 0}, "on_each_pair's_order": {"agree": 1, "disagree": 0}, "mean_difference": 0.105, "mean_absolute_difference_as_percent_of_the_mean_size": 6.5, "mean_absolute_difference_in_changes_between_members_as_percent_of_their_mean_size": 67.7}, "RPBE against r²SCAN+rVV10": {"on_each_member's_sign": {"agree": 2, "disagree": 0}, "on_each_pair's_order": {"agree": 1, "disagree": 0}, "mean_difference": 0.305, "mean_absolute_difference_as_percent_of_the_mean_size": 18.8, "mean_absolute_difference_in_changes_between_members_as_percent_of_their_mean_size": 22.6}}}, {"quantity": "the saddle's energy from the gas, in eV", "methods_and_checks": ["Plane-wave PAW DFT on slabs in the DFT code, with no zero-point terms. A learned potential proposed the structures, r²SCAN+rVV10 converged them, and any other method is a single point on those. Where 17 saddles from the same search were set against experiments, mostly for small molecules on silicon and metals, r²SCAN+rVV10's energy from the gas was off by 0.38 eV on average (70% of their mean size), and too low in 16. Against seven measured activation energies of eliminations from silanes, halodisilanes and germanes in the gas, r²SCAN+rVV10 with zero-point terms was off by 0.18 eV on average (8%), and missed our mark on the changes between like reactions (0.28 eV off, or about 100% of their mean size). On those molecules ωB97M-V (7%) and CCSD(T) (5%) met our marks. The highest step of one atom's removal didn't predict the measured activation energies of eight whole etches of Si and SiO₂, and missed our mark. Three of those, all by halogens or their atoms, had a stage for which no path to a stable product was found, and the other five were off by 0.8 eV on average (about 80%). RPBE has no dispersion term, so can put a state that dispersion binds, as it does a large adsorbed molecule, far too high. The methods' agreement is therefore also counted without it. A value “on a cluster” is a hybrid's on the slab, corrected to the named method on a cluster that is cut from it, and so isn't independent of that hybrid's."], "members": [{"member": "β-Si₃N₄(0001) with 6.0 NH₂ and 6.0 NH per nm²; site 1; (*N)₂(*NH)Si(NH₂); bond to *N (a back bond)", "note": "Its own record lists a doubt.", "r²SCAN+rVV10": 0.46, "CCSD(T) on a cluster": 0.76, "HSE06-D3(BJ)": 0.68, "rev-vdW-DF2": 0.51, "RPBE": 1.37, "ωB97M-V": 0.61}, {"member": "β-Si₃N₄(0001) with 6.0 NH₂ and 6.0 NH per nm²; site 1; (*N)₂(*NH)Si(NH₂); bond to *NH (a back bond)", "note": "Its own record lists a doubt. The bond may stay as a dative one, so this is an addition across it.", "r²SCAN+rVV10": 0.22, "CCSD(T) on a cluster": 0.62, "HSE06-D3(BJ)": 0.42, "rev-vdW-DF2": 0.32, "RPBE": 1.18, "ωB97M-V": 0.5}], "agreement": {"margin": 0.03, "all methods but CCSD(T) on a cluster and RPBE": {"on_each_member's_sign": {"agree": 2, "disagree": 0}, "on_each_pair's_order": {"agree": 1, "disagree": 0}}, "all methods": {"on_each_member's_sign": {"agree": 2, "disagree": 0}, "on_each_pair's_order": {"agree": 1, "disagree": 0}}, "HSE06-D3(BJ) against r²SCAN+rVV10": {"on_each_member's_sign": {"agree": 2, "disagree": 0}, "on_each_pair's_order": {"agree": 1, "disagree": 0}, "mean_difference": 0.21, "mean_absolute_difference_as_percent_of_the_mean_size": 61.8, "mean_absolute_difference_in_changes_between_members_as_percent_of_their_mean_size": 8.3}, "rev-vdW-DF2 against r²SCAN+rVV10": {"on_each_member's_sign": {"agree": 2, "disagree": 0}, "on_each_pair's_order": {"agree": 1, "disagree": 0}, "mean_difference": 0.075, "mean_absolute_difference_as_percent_of_the_mean_size": 22.1, "mean_absolute_difference_in_changes_between_members_as_percent_of_their_mean_size": 20.8}, "ωB97M-V against r²SCAN+rVV10": {"on_each_member's_sign": {"agree": 2, "disagree": 0}, "on_each_pair's_order": {"agree": 1, "disagree": 0}, "mean_difference": 0.215, "mean_absolute_difference_as_percent_of_the_mean_size": 63.2, "mean_absolute_difference_in_changes_between_members_as_percent_of_their_mean_size": 54.2}, "CCSD(T) on a cluster against r²SCAN+rVV10": {"on_each_member's_sign": {"agree": 2, "disagree": 0}, "on_each_pair's_order": {"agree": 1, "disagree": 0}, "mean_difference": 0.35, "mean_absolute_difference_as_percent_of_the_mean_size": 102.9, "mean_absolute_difference_in_changes_between_members_as_percent_of_their_mean_size": 41.7}, "RPBE against r²SCAN+rVV10": {"on_each_member's_sign": {"agree": 2, "disagree": 0}, "on_each_pair's_order": {"agree": 1, "disagree": 0}, "mean_difference": 0.935, "mean_absolute_difference_as_percent_of_the_mean_size": 275.0, "mean_absolute_difference_in_changes_between_members_as_percent_of_their_mean_size": 20.8}}}, {"quantity": "the adsorption energy, in eV", "methods_and_checks": ["Plane-wave PAW DFT on slabs in the DFT code, with no zero-point terms. A learned potential proposed the structures, r²SCAN+rVV10 converged them, and any other method is a single point on those. Where 17 saddles from the same search were set against experiments, mostly for small molecules on silicon and metals, r²SCAN+rVV10's energy from the gas was off by 0.38 eV on average (70% of their mean size), and too low in 16. Against seven measured activation energies of eliminations from silanes, halodisilanes and germanes in the gas, r²SCAN+rVV10 with zero-point terms was off by 0.18 eV on average (8%), and missed our mark on the changes between like reactions (0.28 eV off, or about 100% of their mean size). On those molecules ωB97M-V (7%) and CCSD(T) (5%) met our marks. The highest step of one atom's removal didn't predict the measured activation energies of eight whole etches of Si and SiO₂, and missed our mark. Three of those, all by halogens or their atoms, had a stage for which no path to a stable product was found, and the other five were off by 0.8 eV on average (about 80%). RPBE has no dispersion term, so can put a state that dispersion binds, as it does a large adsorbed molecule, far too high. The methods' agreement is therefore also counted without it. A value “on a cluster” is a hybrid's on the slab, corrected to the named method on a cluster that is cut from it, and so isn't independent of that hybrid's."], "members": [{"member": "β-Si₃N₄(0001) with 6.0 NH₂ and 6.0 NH per nm²; site 1; (*N)₂(*NH)Si(NH₂); bond to *N (a back bond)", "note": "Its own record lists a doubt.", "r²SCAN+rVV10": -1.23, "CCSD(T) on a cluster": -1.02, "HSE06-D3(BJ)": -1.17, "rev-vdW-DF2": -1.15, "RPBE": -0.65, "ωB97M-V": -1.07}, {"member": "β-Si₃N₄(0001) with 6.0 NH₂ and 6.0 NH per nm²; site 1; (*N)₂(*NH)Si(NH₂); bond to *NH (a back bond)", "note": "Its own record lists a doubt. The bond may stay as a dative one, so this is an addition across it.", "r²SCAN+rVV10": -1.25, "CCSD(T) on a cluster": -1.06, "HSE06-D3(BJ)": -1.19, "rev-vdW-DF2": -1.16, "RPBE": -0.63, "ωB97M-V": -1.11}], "agreement": {"margin": 0.03, "all methods but CCSD(T) on a cluster and RPBE": {"on_each_member's_sign": {"agree": 2, "disagree": 0}, "on_each_pair's_order": {"agree": 0, "disagree": 0, "too_close_to_tell": 1}}, "all methods": {"on_each_member's_sign": {"agree": 2, "disagree": 0}, "on_each_pair's_order": {"agree": 0, "disagree": 0, "too_close_to_tell": 1}}, "HSE06-D3(BJ) against r²SCAN+rVV10": {"on_each_member's_sign": {"agree": 2, "disagree": 0}, "on_each_pair's_order": {"agree": 0, "disagree": 0, "too_close_to_tell": 1}, "mean_difference": 0.06, "mean_absolute_difference_as_percent_of_the_mean_size": 4.8, "mean_absolute_difference_in_changes_between_members_as_percent_of_their_mean_size": null}, "rev-vdW-DF2 against r²SCAN+rVV10": {"on_each_member's_sign": {"agree": 2, "disagree": 0}, "on_each_pair's_order": {"agree": 0, "disagree": 0, "too_close_to_tell": 1}, "mean_difference": 0.085, "mean_absolute_difference_as_percent_of_the_mean_size": 6.9, "mean_absolute_difference_in_changes_between_members_as_percent_of_their_mean_size": null}, "ωB97M-V against r²SCAN+rVV10": {"on_each_member's_sign": {"agree": 2, "disagree": 0}, "on_each_pair's_order": {"agree": 0, "disagree": 0, "too_close_to_tell": 1}, "mean_difference": 0.15, "mean_absolute_difference_as_percent_of_the_mean_size": 12.1, "mean_absolute_difference_in_changes_between_members_as_percent_of_their_mean_size": null}, "CCSD(T) on a cluster against r²SCAN+rVV10": {"on_each_member's_sign": {"agree": 2, "disagree": 0}, "on_each_pair's_order": {"agree": 0, "disagree": 0, "too_close_to_tell": 1}, "mean_difference": 0.2, "mean_absolute_difference_as_percent_of_the_mean_size": 16.1, "mean_absolute_difference_in_changes_between_members_as_percent_of_their_mean_size": null}, "RPBE against r²SCAN+rVV10": {"on_each_member's_sign": {"agree": 2, "disagree": 0}, "on_each_pair's_order": {"agree": 0, "disagree": 0, "too_close_to_tell": 1}, "mean_difference": 0.6, "mean_absolute_difference_as_percent_of_the_mean_size": 48.4, "mean_absolute_difference_in_changes_between_members_as_percent_of_their_mean_size": null}}}, {"quantity": "the reaction energy, in eV", "methods_and_checks": ["Plane-wave PAW DFT on slabs in the DFT code, with no zero-point terms. A learned potential proposed the structures, r²SCAN+rVV10 converged them, and any other method is a single point on those. Where 17 saddles from the same search were set against experiments, mostly for small molecules on silicon and metals, r²SCAN+rVV10's energy from the gas was off by 0.38 eV on average (70% of their mean size), and too low in 16. Against seven measured activation energies of eliminations from silanes, halodisilanes and germanes in the gas, r²SCAN+rVV10 with zero-point terms was off by 0.18 eV on average (8%), and missed our mark on the changes between like reactions (0.28 eV off, or about 100% of their mean size). On those molecules ωB97M-V (7%) and CCSD(T) (5%) met our marks. The highest step of one atom's removal didn't predict the measured activation energies of eight whole etches of Si and SiO₂, and missed our mark. Three of those, all by halogens or their atoms, had a stage for which no path to a stable product was found, and the other five were off by 0.8 eV on average (about 80%). RPBE has no dispersion term, so can put a state that dispersion binds, as it does a large adsorbed molecule, far too high. The methods' agreement is therefore also counted without it. A value “on a cluster” is a hybrid's on the slab, corrected to the named method on a cluster that is cut from it, and so isn't independent of that hybrid's."], "members": [{"member": "β-Si₃N₄(0001) with 6.0 NH₂ and 6.0 NH per nm²; site 1; (*N)₂(*NH)Si(NH₂); bond to *N (a back bond)", "note": "Its own record lists a doubt. It's to the lowest product found, which is at another bond or site than the path. The path's own is +0.55 eV in r²SCAN+rVV10.", "r²SCAN+rVV10": -0.41, "CCSD(T) on a cluster": -0.22, "HSE06-D3(BJ)": -0.21, "rev-vdW-DF2": -0.27, "RPBE": 0.04, "ωB97M-V": -0.28}, {"member": "β-Si₃N₄(0001) with 6.0 NH₂ and 6.0 NH per nm²; site 1; (*N)₂(*NH)Si(NH₂); bond to *NH (a back bond)", "note": "Its own record lists a doubt. The bond may stay as a dative one, so this is an addition across it.", "r²SCAN+rVV10": 0.2, "CCSD(T) on a cluster": 0.38, "HSE06-D3(BJ)": 0.38, "rev-vdW-DF2": 0.3, "RPBE": 0.87, "ωB97M-V": 0.33}], "agreement": {"margin": 0.03, "all methods but CCSD(T) on a cluster and RPBE": {"on_each_member's_sign": {"agree": 2, "disagree": 0}, "on_each_pair's_order": {"agree": 1, "disagree": 0}}, "all methods": {"on_each_member's_sign": {"agree": 1, "disagree": 1}, "on_each_pair's_order": {"agree": 1, "disagree": 0}}, "HSE06-D3(BJ) against r²SCAN+rVV10": {"on_each_member's_sign": {"agree": 2, "disagree": 0}, "on_each_pair's_order": {"agree": 1, "disagree": 0}, "mean_difference": 0.19, "mean_absolute_difference_as_percent_of_the_mean_size": 62.3, "mean_absolute_difference_in_changes_between_members_as_percent_of_their_mean_size": 3.3}, "rev-vdW-DF2 against r²SCAN+rVV10": {"on_each_member's_sign": {"agree": 2, "disagree": 0}, "on_each_pair's_order": {"agree": 1, "disagree": 0}, "mean_difference": 0.12, "mean_absolute_difference_as_percent_of_the_mean_size": 39.3, "mean_absolute_difference_in_changes_between_members_as_percent_of_their_mean_size": 6.6}, "ωB97M-V against r²SCAN+rVV10": {"on_each_member's_sign": {"agree": 2, "disagree": 0}, "on_each_pair's_order": {"agree": 1, "disagree": 0}, "mean_difference": 0.13, "mean_absolute_difference_as_percent_of_the_mean_size": 42.6, "mean_absolute_difference_in_changes_between_members_as_percent_of_their_mean_size": 0.0}, "CCSD(T) on a cluster against r²SCAN+rVV10": {"on_each_member's_sign": {"agree": 2, "disagree": 0}, "on_each_pair's_order": {"agree": 1, "disagree": 0}, "mean_difference": 0.185, "mean_absolute_difference_as_percent_of_the_mean_size": 60.7, "mean_absolute_difference_in_changes_between_members_as_percent_of_their_mean_size": 1.6}, "RPBE against r²SCAN+rVV10": {"on_each_member's_sign": {"agree": 1, "disagree": 1}, "on_each_pair's_order": {"agree": 1, "disagree": 0}, "mean_difference": 0.56, "mean_absolute_difference_as_percent_of_the_mean_size": 183.6, "mean_absolute_difference_in_changes_between_members_as_percent_of_their_mean_size": 36.1}}}]}